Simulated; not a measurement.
{"formula": "Ca4SiP", "space_group": "I4_1/amd", "property": "relaxed structure and formation energy", "method": {"name": "r²SCAN", "program": "dft", "known_error": "On alloys and other crystals with few anions or none in our tests, it missed measured formation enthalpies by 0.05 eV per atom and volumes by 1.5% on average. Its competing phases and elements may have used any of our builds. Put on one zero, their energies agreed within 0.13 meV per atom in nine of ten, but about one magnetic run in fifty ended in another state."}, "notes": ["A learned potential took the relaxation's first steps, and DFT finished it. No distortion of lower symmetry was looked for, except any that an order of spins or orbitals brings, so the crystal may be unstable against one.", "The hull is built from a list of measured and predicted phases of these elements, in the same method. Most of those were relaxed by a learned potential and then loosely by DFT, which in a few left the potential's cell as it was.", "The states at the Fermi level are averaged over about 0.1 eV.", "The formation energy is relative to fcc Ca, diamond Si and black P (measured enthalpies usually start from red P or else from white P, which lies higher)."], "caution": "Some of these results are doubtful; see the notes after them.", "values": {"formation_energy_eV_per_atom": -0.817, "energy_above_hull_meV_per_atom": 18, "cohesive_energy_eV_per_atom": 3.55, "band_gap_eV": 0.0, "states_at_fermi_level_per_eV_per_atom": 0.43, "unenhanced_sommerfeld_coefficient_mJ_per_K2_per_mol_of_atoms": 1.0, "density_g_per_cm3": 2.14, "volume_Å3_per_atom": 28.33, "magnetic_order": "none", "list_of_orders": [{"order": "parallel spins", "energy_meV_per_magnetic_atom": -1.6}, {"order": "no moments", "energy_meV_per_magnetic_atom": 0}], "dimensions_of_bonding": 3, "is_polar": false, "nearest_neighbours_Å": {"Ca–P": 3.02, "Ca–Si": 3.02}, "neighbours": {"Ca": "2 P at 3.02 Å and 2 Si at 3.02 Å [CaP₂Si₂ tetrahedron]", "Si": "8 Ca at 3.02 Å [cube]", "P": "8 Ca at 3.02 Å [PCa₈ cube]"}, "shortest_distances_of_other_pairs_Å": {"Ca–Ca": 3.48}, "lowest_mixture_of_other_formulas": [{"formula": "Ca2Si", "space_group": "Pnma", "share_of_atoms": 0.5, "formation_energy_eV_per_atom": -0.544, "structure_is_from": "the Materials Project"}, {"formula": "Ca5P3", "space_group": "P6_3/mcm", "share_of_atoms": 0.444, "formation_energy_eV_per_atom": -1.267, "structure_is_by_analogy": true}, {"formula": "Ca", "share_of_atoms": 0.056}], "energy_above_that_mixture_meV_per_atom": 18}, "structure": {"origin_choice": 2, "cell": {"a": 6.976, "c": 13.972}, "sites": [["Ca", "16f", 0.2503, 0, 0], ["Si", "4a", 0, 0.75, 0.125], ["P", "4b", 0, 0.25, 0.375]], "relaxed_in": "r²SCAN", "before_relaxation": {"source": "a calculated one from the Alexandria database", "space_group": "I4_1/amd", "origin_choice": 2, "cell": {"a": 6.99, "c": 14.005}, "sites": [["Ca", "16f", 0.2503, 0, 0], ["Si", "4a", 0, 0.75, 0.125], ["P", "4b", 0, 0.25, 0.375]]}}, "notes_on_the_results": {"notes": ["Another structure of this formula, one from Alexandria in space group P4/mmm, lies 1 meV per atom below the crystal, which counts as a tie, and has nearly the same volume.", "This is the lowest state found from seven collinear starts. The list's distances and energies, per Ca, are from rougher runs with fewer k-points, on the structure relaxed from parallel spins. With the two compared states relaxed and with the full k-points, the lowest of them loses its moments."]}, "run_times": {"relaxation_and_ground_state": ["The learned potential PET-MAD, first guess at the structure, which DFT may not use (12 atoms): 12 s on 4 vCPUs (AMD EPYC).", "r²SCAN single point, 7 runs (12 atoms): from 10 s (5×5×5 k-mesh, light settings) to 79 s (5×5×5 k-mesh, spin-polarised, light settings) on 4 vCPUs (Intel Xeon), summing to 3.9 min.", "r²SCAN single point, 4 runs (12 atoms, spin-polarised): from 6 s to 25 s (both of those: 5×5×5 k-mesh, light settings) on 16 vCPUs, summing to 59 s.", "r²SCAN relaxation (12 atoms, 147 k-points, spin-polarised, 4 steps): 11 s on 16 vCPUs (AMD EPYC).", "r²SCAN single point with band energies (12 atoms, 147 k-points, bands at 70 k-points): 7 s on 16 vCPUs (AMD EPYC).", "Together these used 37 vCPU-minutes."]}}